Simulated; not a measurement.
{"formula": "Zn2(BO3)(OH)", "space_group": "P2_1", "property": "second-order optical susceptibility", "method": {"name": "r²SCAN perturbation theory to third order, for the electrons at low frequency with the ions held", "program": "The DFT code, with our own scripts for the figures over directions", "known_error": "In our tests on 17 crystals with gaps over 1.5 eV in r²SCAN, a main entry was typically 15% from the one measured with infrared light and at worst 3 times it, in NaNO₂, and small entries were far rougher."}, "notes": ["The response has local fields but no excitons, and keeps r²SCAN's own gap, which is about 3.6 eV on its k-mesh, though a mesh can miss the band edges.", "d is half of χ⁽²⁾, in Voigt's notation with x along a, y along b and z normal to both. Symmetry, and Kleinman's at low frequency, gives the entries that aren't listed, and all change sign in the inverted crystal.", "A powder's d is Kurtz and Perry's root mean square over orientations, which ignores phase matching. The largest d is a size, without its sign.", "Miller's ratio is the powder's d over the cube of the mean linear susceptibility.", "The groups that contain hydrogen are held in one orientation here. In a real crystal such groups often turn or are disordered, which can average their share of the effect away.", "r²SCAN can make the gap of an oxide of Zn far too narrow and the electrons' response too large, as in our tests it made ZnO's d₃₃ three times what Zu et al. (arXiv:2304.14532) measured.", "The remaining notes are on the crystal's structure and ground state.", "The gap in r²SCAN is typically 20 to 30% too narrow, by our tests."], "values": {"powder_d_pm_per_V": 0.87, "largest_d_with_pump_and_harmonic_polarised_alike_pm_per_V": 1.55, "light_polarised_for_that_d": "at θ = 48° from z and φ = 49° from x", "d_pm_per_V": {"d23": 0.85, "d14": 0.74, "d16": 0.35, "d22": -0.26}, "refractive_indices_for_light_polarised": {"at θ = 50° from z and φ = 180° from x": 1.574, "along b": 1.682, "at θ = 40° from z and φ = 0° from x": 1.687}, "miller_ratio_pm_per_V": 0.172}, "structure": {"cell": {"a": 5.668, "b": 4.922, "c": 6.808, "beta": 98.31}, "sites": [["Zn", "2a", 0.0572, 0, 0.1454], ["Zn", "2a", 0.4273, 0.5171, 0.6277], ["H", "2a", 0.0208, 0.6783, 0.5345], ["B", "2a", 0.3268, 0.5021, 0.2078], ["O", "2a", 0.0822, 0.5174, 0.6089], ["O", "2a", 0.1553, 0.6375, 0.0816], ["O", "2a", 0.3456, 0.2243, 0.1922], ["O", "2a", 0.4719, 0.6376, 0.3549]], "relaxed_in": "r²SCAN", "starting_structure": "a calculated one from the Open Quantum Materials Database"}, "ground_state": {"method": "r²SCAN", "program": "dft", "energy_above_hull_meV_per_atom": 9, "magnetic_order": "none"}, "run_times": {"this_property": ["r²SCAN DFPT Raman tensors and χ⁽²⁾ with their ground state (16 atoms, 36 k-points, 80-point k-mesh for the density and further k-points of its own for the field's response): 7 s on one H100 GPU."]}}